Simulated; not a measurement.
{"formula": "HfNiGe", "space_group": "F-43m", "property": "band gap under pressure", "method": {"name": "r²SCAN, from cells of slightly less and more volume with the shape and atoms relaxed, at 0 K", "program": "dft", "known_error": "In our tests of r²SCAN on nine mostly stiff crystals without moments, the gap's dE/d ln V was on average 1.0 eV from the measured one and its dE/dP 7 meV per GPa, though a soft crystal's error per GPa can be many times that."}, "notes": ["The slopes leave out spin–orbit coupling, which can change them.", "The remaining notes are on the crystal's structure and ground state.", "In an intermetallic compound, boride, carbide or silicide of a transition metal, the gap in r²SCAN can be too wide as well as too narrow."], "caution": "Some of these results are doubtful; see the notes after them.", "structure": {"cell": {"a": 5.818}, "sites": [["Hf", "4a", 0, 0, 0], ["Ni", "4c", 0.25, 0.25, 0.25], ["Ge", "4b", 0.5, 0.5, 0.5]], "relaxed_in": "r²SCAN", "starting_structure": "a calculated one from the Open Quantum Materials Database"}, "values": {"gap_slope_with_pressure_meV_per_GPa": 6.9, "gap_slope_with_log_volume_eV": -1.08, "least_direct_gap_slope_with_log_volume_eV": 0.27, "hydrostatic_bulk_modulus_GPa": 157}, "ground_state": {"method": "r²SCAN", "program": "dft", "energy_above_hull_meV_per_atom": 0, "band_gap_eV": 0.71, "band_gap_with_spin_orbit_eV": 0.65, "magnetic_order": "none"}, "notes_on_the_results": {"notes": ["With 2% less and more volume (steps of 0.02 in ln V), and the shape and atoms relaxed, the pressure changes by +3.28 and −3.00 GPa, which is a bulk modulus of 157 GPa.", "The r²SCAN gap changes by +22 meV when squeezed and by −21 meV when stretched, so dE/d ln V is −1.08 eV and dE/dP is 6.9 meV per GPa.", "The least direct gap changes by −6 meV when squeezed and by +4 meV when stretched, so its dE/d ln V is 0.27 eV and its dE/dP is −1.7 meV per GPa.", "A slope of under 1 eV in the volume is within the method's error, so even its sign is unsure."]}, "run_times": {"this_property": ["r²SCAN relaxation in a fixed cell, 3 runs (3 atoms, 9×9×9 k-mesh, 1 step): 4 to 8 s each on 4 vCPUs (AMD EPYC), summing to 19 s.", "r²SCAN single point with band energies, 3 runs (3 atoms, 432 k-points, bands at 33 k-points): 5 to 7 s each on 4 vCPUs (AMD EPYC), summing to 18 s.", "Together these used 2.5 vCPU-minutes."]}}